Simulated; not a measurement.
{"material": "amorphous SiO₂/largely crystalline HfO₂ with an oxide layer of Tm", "family": "dipole layers between amorphous silica and largely crystalline hafnia", "design": {"dopant": "Tm", "codopant": null, "share": 50}, "added_cations_1e14_per_cm2": {"Tm": 7.26}, "method": "Learned potentials made this structure. NEP89 quenched the two films, and PET-MAD relaxed them, and then, with every mass set to 25 u, melted the middle of the stack at 5000 K, held it at 3200 K for 4.5 ps, cooled it to 1400 K in 9 ps and then to 100 K, and relaxed it. r²SCAN in our DFT code at 500 eV (PAW, Γ point, dipole correction) then relaxed it for up to 12 steps, towards 0.12 eV/Å. Atoms tagged 0 stayed where the potentials put them, and those tagged 2 moved as one body. The undoped stacks' and crystalline oxides' values were calculated beforehand in our DFT code, with the same PAW files. A threshold shift is the vacuum step of a blank, which is the same stack with a layer of HfO₂, less this stack's. The learned potential is poor for open 4f shells, so it melted Lu in place of Tm, and only the DFT relaxation tells the two apart. There Tm is trivalent, with its 4f electrons held in the core, so their levels are left out of the gap.", "check_against_measurements": "This method missed its check: for six elements, differences between mean shifts were 0.32 V off, where 0.25 was allowed and predicting no change gives 0.44. That supports a large change's direction, and not its size. The other quantities are unchecked. No measured shift was compared for Tm.", "limits": "There is no silicon channel, gate metal or fixed charge, and the layer was put at the interface by hand. The potentials have no explicit long-range electrostatics. PET-MAD's energies favour large dipoles more than r²SCAN's do, so it probably exaggerates differences between layers. The slab's free faces can set its gap. The melt's height is fixed by an assumed volume for each oxide, which the added thickness mostly repeats.", "note": "This is one small glass. Its step scatters from glass to glass by 0.6 to 1.2 V, depending on the layer, so only the mean of many is a prediction. A state's shares are as our DFT code divides it among the atoms, and another division would give other shares.", "caution": "Some of these results are doubtful; see the notes after them.", "zero_of_the_shifts": "The blank only adds HfO₂ to HfO₂, which should shift nothing, yet its vacuum step lies 0.26 ± 0.05 V from that of the stack with no layer, for an unknown cause. So the zero of these shifts is unsure by about that much, and those from the blank were mostly more negative than the measured ones.", "threshold_shift_of_all_cells_V": {"mean": -0.266, "standard_error": 0.083, "cells": 126, "mean_from_the_stack_with_no_layer": -0.01}, "r2SCAN": {"vacuum_step_hafnia_less_silica_eV": -0.627, "slab_gap_eV": 4.14, "highest_filled_state_shares": {"Si": 0.0, "O": 0.95, "Hf": 0.05, "Tm": 0.0}, "lowest_empty_state_shares": {"Si": 0.0, "O": 0.4, "Hf": 0.56, "Tm": 0.04}, "threshold_shift_V": -1.225, "largest_force_left_eV_per_angstrom": 0.108, "dopants": {"Tm": {"effective_coordination_number": 4.91, "oxygen_bond_angstrom": 2.21, "share_of_its_oxygens_on_Si": 0.44, "share_of_its_oxygens_on_Hf": 0.65}}, "Si_O_Si_bridges": 39, "oxygens_on_one_Si": 18, "O_O_bonds": 0}, "structure_from_the_learned_potentials": {"cell_angstrom": [10.5, 10.5, 29.0], "elements": "Si Si Si O O O O O Si O O O O O O O O O Si O Si O O O Si O O O O O Si O Si O O Si Si O Si Si Si O O O Si O O O Si O O Si O Si Si O O O O O O O O Si O O O Si Si O Si Si Hf O O Hf Hf O Hf O O O O O O Hf O Hf O Hf Hf O O Hf Hf O O O O Hf O O Hf O O O O Hf Hf Hf O Hf O O O O O Hf O O O O O Hf O Hf Hf O Hf O O O Hf O Hf O O O O O Hf O O O O Tm Tm O Tm Tm O O O O O Tm O Tm Tm Tm O O O O", "tags": "10100011001001011011010010101011010110001111011001101101000110010101100012212221222112122222121212221112112111221111212111212122111122222121112111111111111111111111", "positions_angstrom": [[0.539, 10.141, 11.407], [5.356, 6.507, 5.807], [5.612, 1.462, 9.08], [4.18, 5.397, 5.646], [1.628, 4.806, 5.574], [1.114, 8.47, 7.741], [6.17, 0.032, 9.538], [3.875, 1.697, 13.288], [8.049, 5.33, 6.018], [6.78, 2.412, 8.471], [8.193, 9.91, 14.98], [6.089, 2.103, 5.955], [2.906, 4.525, 7.87], [2.013, 4.37, 12.351], [0.042, 10.028, 5.942], [9.58, 2.885, 9.357], [4.136, 5.162, 10.218], [6.75, 5.894, 5.213], [2.947, 5.571, 9.144], [4.899, 9.737, 11.832], [1.043, 8.726, 6.148], [5.433, 8.079, 9.741], [2.514, 9.02, 5.589], [9.442, 9.755, 8.275], [0.317, 1.844, 9.452], [4.476, 9.098, 7.493], [10.28, 9.127, 12.536], [7.927, 3.803, 6.527], [2.088, 8.216, 13.512], [8.487, 1.21, 6.724], [8.926, 3.854, 10.434], [3.104, 0.542, 15.319], [0.017, 8.71, 8.898], [7.582, 3.297, 11.083], [3.513, 2.834, 5.933], [4.18, 1.752, 14.873], [9.28, 10.19, 16.134], [0.571, 7.324, 5.488], [4.574, 1.642, 6.306], [4.758, 7.742, 8.327], [6.227, 2.664, 11.689], [10.2, 0.776, 10.589], [1.714, 2.4, 9.963], [7.178, 7.457, 13.736], [0.358, 5.767, 5.927], [10.034, 4.326, 11.519], [0.886, 9.1, 10.195], [5.62, 6.753, 7.389], [9.351, 6.058, 8.453], [1.821, 0.389, 12.027], [4.493, 6.389, 12.633], [4.083, 9.208, 5.912], [5.116, 2.182, 10.475], [0.933, 5.207, 11.529], [9.804, 0.37, 7.146], [9.642, 7.409, 9.317], [4.896, 7.964, 5.188], [0.142, 5.61, 7.548], [4.504, 1.344, 7.911], [7.308, 9.038, 11.418], [1.56, 5.574, 10.029], [0.369, 1.413, 7.851], [4.37, 0.25, 5.488], [5.144, 5.424, 11.519], [9.456, 5.36, 5.192], [10.386, 7.164, 14.648], [3.315, 7.041, 8.493], [0.566, 7.822, 13.293], [5.908, 9.358, 10.633], [8.207, 6.273, 7.339], [3.06, 4.377, 6.247], [7.349, 2.369, 6.935], [4.413, 5.102, 19.666], [9.891, 5.249, 23.756], [6.395, 8.056, 23.812], [8.081, 0.549, 19.332], [1.145, 9.207, 23.381], [9.893, 10.498, 23.757], [8.142, 3.956, 23.385], [3.428, 6.11, 15.397], [1.143, 7.737, 21.99], [1.142, 5.212, 21.798], [2.892, 5.249, 23.752], [5.251, 3.898, 12.196], [9.327, 8.701, 16.851], [2.893, 1.373, 22.282], [0.296, 6.624, 12.148], [8.145, 9.206, 23.385], [6.39, 2.806, 23.812], [6.392, 1.37, 22.287], [1.143, 3.957, 23.38], [8.141, 2.485, 21.999], [3.028, 1.145, 20.216], [2.894, 6.623, 22.282], [6.449, 7.93, 18.588], [4.652, 10.462, 21.799], [2.779, 5.332, 17.822], [2.894, 8.059, 23.807], [4.648, 5.213, 21.8], [4.644, 3.956, 23.382], [1.071, 1.757, 17.675], [4.467, 8.727, 19.272], [3.038, 7.583, 18.225], [8.144, 7.736, 21.996], [6.249, 8.204, 16.569], [6.382, 1.244, 20.161], [8.142, 5.209, 21.802], [9.973, 8.079, 18.658], [5.021, 6.972, 14.416], [1.883, 0.047, 16.98], [4.646, 7.737, 21.994], [9.891, 1.37, 22.285], [9.781, 1.32, 20.065], [8.303, 9.05, 19.386], [0.056, 3.898, 19.05], [5.586, 0.963, 15.259], [8.142, 10.46, 21.802], [5.006, 9.926, 16.46], [6.392, 5.247, 23.759], [9.991, 6.493, 20.064], [5.252, 3.985, 18.35], [2.697, 3.947, 20.0], [1.142, 10.462, 21.798], [1.294, 5.35, 19.541], [9.896, 8.058, 23.808], [4.678, 0.218, 19.6], [4.647, 9.207, 23.383], [1.141, 2.486, 21.991], [9.795, 2.883, 17.417], [0.912, 6.763, 17.864], [0.306, 10.497, 15.707], [6.077, 5.675, 15.57], [6.394, 6.62, 22.286], [4.644, 2.487, 21.993], [9.892, 6.621, 22.284], [6.394, 10.497, 23.761], [2.894, 10.499, 23.751], [4.042, 3.164, 15.605], [2.891, 2.809, 23.806], [3.829, 0.55, 17.778], [4.578, 4.802, 16.622], [6.28, 10.13, 18.183], [9.894, 2.808, 23.81], [8.131, 6.729, 18.003], [8.149, 3.341, 18.347], [1.254, 5.828, 15.907], [8.176, 5.114, 19.499], [8.642, 5.204, 9.601], [2.97, 2.651, 11.6], [3.265, 9.938, 13.254], [1.178, 9.244, 18.459], [10.386, 4.264, 16.17], [6.353, 6.32, 20.084], [2.871, 6.638, 20.116], [4.942, 9.019, 14.471], [8.114, 7.156, 11.836], [4.836, 6.577, 18.063], [1.312, 2.163, 19.724], [8.04, 7.315, 15.708], [6.696, 10.062, 13.454], [8.864, 0.832, 17.29], [3.204, 8.791, 16.665], [6.616, 5.956, 11.206], [6.643, 1.483, 12.638]]}, "structure_after_r2SCAN": {"cell_angstrom": [10.5, 10.5, 29.0], "elements": "Si Si Si O O O O O Si O O O O O O O O O Si O Si O O O Si O O O O O Si O Si O O Si Si O Si Si Si O O O Si O O O Si O O Si O Si Si O O O O O O O O Si O O O Si Si O Si Si Hf O O Hf Hf O Hf O O O O O O Hf O Hf O Hf Hf O O Hf Hf O O O O Hf O O Hf O O O O Hf Hf Hf O Hf O O O O O Hf O O O O O Hf O Hf Hf O Hf O O O Hf O Hf O O O O O Hf O O O O Tm Tm O Tm Tm O O O O O Tm O Tm Tm Tm O O O O", "tags": "10100011001001011011010010101011010110001111011001101101000110010101100012212221222112122222121212221112112111221111212111212122111122222121112111111111111111111111", "positions_angstrom": [[0.617, 10.181, 11.376], [5.356, 6.507, 5.807], [5.629, 1.444, 9.059], [4.18, 5.397, 5.646], [1.628, 4.806, 5.574], [1.114, 8.47, 7.741], [6.232, 0.013, 9.434], [4.06, 1.694, 13.14], [8.049, 5.33, 6.018], [6.78, 2.412, 8.471], [8.45, 9.979, 14.772], [6.089, 2.103, 5.955], [2.906, 4.525, 7.87], [2.051, 4.42, 12.36], [0.042, 10.028, 5.942], [9.611, 2.914, 9.325], [4.138, 5.134, 10.205], [6.75, 5.894, 5.213], [2.958, 5.566, 9.136], [5.02, 9.766, 11.727], [1.043, 8.726, 6.148], [5.474, 8.059, 9.713], [2.514, 9.02, 5.589], [9.442, 9.755, 8.275], [0.352, 1.875, 9.433], [4.476, 9.098, 7.493], [10.363, 9.168, 12.494], [7.927, 3.803, 6.527], [2.177, 8.187, 13.354], [8.487, 1.21, 6.724], [8.974, 3.847, 10.437], [3.326, 0.542, 15.147], [0.017, 8.71, 8.898], [7.608, 3.324, 11.033], [3.513, 2.834, 5.933], [4.405, 1.747, 14.717], [9.534, 10.184, 15.934], [0.571, 7.324, 5.488], [4.574, 1.642, 6.306], [4.758, 7.742, 8.327], [6.268, 2.662, 11.646], [10.255, 0.818, 10.584], [1.743, 2.461, 9.922], [7.394, 7.427, 13.573], [0.358, 5.767, 5.927], [10.082, 4.29, 11.532], [0.908, 9.118, 10.167], [5.62, 6.753, 7.389], [9.351, 6.058, 8.453], [1.927, 0.409, 11.956], [4.628, 6.429, 12.57], [4.083, 9.208, 5.912], [5.148, 2.16, 10.452], [0.959, 5.207, 11.507], [9.804, 0.37, 7.146], [9.626, 7.421, 9.312], [4.896, 7.964, 5.188], [0.142, 5.61, 7.548], [4.504, 1.344, 7.911], [7.423, 9.016, 11.273], [1.564, 5.558, 10.002], [0.369, 1.413, 7.851], [4.37, 0.25, 5.488], [5.203, 5.43, 11.453], [9.456, 5.36, 5.192], [10.508, 7.153, 14.54], [3.315, 7.041, 8.493], [0.641, 7.839, 13.186], [6.005, 9.349, 10.542], [8.207, 6.273, 7.339], [3.06, 4.377, 6.247], [7.349, 2.369, 6.935], [4.65, 5.114, 19.472], [10.15, 5.281, 23.539], [6.654, 8.088, 23.594], [8.338, 0.542, 19.139], [1.404, 9.239, 23.164], [10.152, 10.53, 23.54], [8.401, 3.988, 23.168], [3.744, 6.126, 15.273], [1.402, 7.769, 21.773], [1.401, 5.244, 21.581], [3.151, 5.281, 23.535], [5.316, 3.914, 12.151], [9.531, 8.701, 16.652], [3.152, 1.405, 22.065], [0.302, 6.645, 12.045], [8.404, 9.238, 23.168], [6.649, 2.838, 23.595], [6.651, 1.402, 22.07], [1.402, 3.989, 23.163], [8.4, 2.517, 21.782], [3.296, 1.173, 20.001], [3.153, 6.655, 22.065], [6.711, 7.921, 18.374], [4.911, 10.494, 21.582], [3.046, 5.317, 17.637], [3.153, 8.091, 23.59], [4.908, 5.245, 21.583], [4.903, 3.988, 23.165], [1.324, 1.755, 17.464], [4.714, 8.741, 19.023], [3.299, 7.574, 18.009], [8.403, 7.768, 21.779], [6.505, 8.176, 16.34], [6.64, 1.261, 19.942], [8.401, 5.241, 21.585], [10.233, 8.082, 18.44], [5.338, 6.987, 14.309], [2.125, 0.042, 16.802], [4.905, 7.769, 21.777], [10.15, 1.402, 22.068], [10.028, 1.349, 19.85], [8.588, 9.045, 19.186], [0.298, 3.917, 18.825], [5.81, 0.959, 15.093], [8.402, 10.492, 21.585], [5.257, 9.914, 16.297], [6.652, 5.279, 23.542], [10.244, 6.511, 19.849], [5.546, 3.999, 18.195], [2.94, 3.971, 19.806], [1.401, 10.494, 21.581], [1.538, 5.364, 19.327], [10.155, 8.09, 23.591], [4.933, 0.231, 19.4], [4.906, 9.239, 23.166], [1.4, 2.518, 21.774], [10.046, 2.885, 17.191], [1.157, 6.755, 17.631], [0.574, 10.439, 15.51], [6.39, 5.625, 15.418], [6.654, 6.652, 22.069], [4.903, 2.519, 21.776], [10.152, 6.653, 22.067], [6.653, 10.529, 23.544], [3.154, 10.531, 23.534], [4.277, 3.16, 15.446], [3.15, 2.841, 23.589], [4.09, 0.56, 17.579], [4.874, 4.785, 16.455], [6.557, 10.1, 17.996], [10.153, 2.84, 23.592], [8.386, 6.708, 17.788], [8.4, 3.35, 18.091], [1.54, 5.814, 15.695], [8.446, 5.103, 19.288], [8.713, 5.235, 9.652], [3.029, 2.687, 11.558], [3.409, 9.908, 13.147], [1.426, 9.234, 18.261], [10.652, 4.266, 15.952], [6.626, 6.359, 19.876], [3.114, 6.664, 19.901], [5.15, 9.021, 14.308], [8.234, 7.096, 11.61], [5.096, 6.573, 17.861], [1.566, 2.187, 19.515], [8.333, 7.204, 15.54], [6.904, 10.049, 13.324], [9.143, 0.822, 17.097], [3.455, 8.803, 16.47], [6.653, 5.944, 11.054], [6.769, 1.478, 12.539]]}, "notes_on_the_results": {"known_limit": "Where our DFT code holds a lanthanide's 4f shell in the core, it uses pslibrary's PAW files with an added f projector. That projector was set by agreement with VASP, so a repeat in VASP isn't wholly independent. "}, "run_times": ["melt and quench of 2 cells with the learned potential PET-MAD, 64 runs (164 atoms): 2,026 to 4,630 s each on 4 vCPUs (AMD EPYC, Intel Xeon).", "r²SCAN relaxation in our DFT code, 127 runs (164 atoms): 117 to 1,345 s each on 16 vCPUs (AMD EPYC, Intel Xeon).", "HSE06 single point in our DFT code, 4 runs (164 atoms): 503 to 930 s each on 16 vCPUs (AMD EPYC, Intel Xeon)."]}